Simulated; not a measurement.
{"formula": "Sr2AuGe2Si", "space_group": "Fmmm", "property": "optical response and colour of a metal", "method": {"name": "r²SCAN", "program": "dft", "known_error": "In our tests on 21 metals, its reflectance near 633 nm missed the measured one by 4 percentage points in the median, but by 19 to 28 in copper, TiN and AuAl₂, and in an earlier test by 38 in VN."}, "notes": ["The spectrum is that of independent particles, without local fields or spin–orbit coupling. The free electrons' damping isn't calculated, but taken as 0.1 eV. The transitions between bands are smeared by 0.1 eV, and their lifetimes, which would smooth peaks and dips, are left out.", "A reflectance is a flat surface's at normal incidence, and the colour is that of its mirror reflection in daylight. They and ε are means over polarisations. The film is free-standing and has that mean ε, and the sunlight is AM1.5G. The sphere is far smaller than the wavelength, and a value for a range is a mean over photon energy.", "The lowest plasmon is taken as the first energy at which ε₁ rises through zero with an ε₂ under 2, or under 5 if that zero is sharp. The strongest peak of energy loss can lie far higher. Over 8 eV ε₁ often grazes zero, so the plasmon can be many eV wide, and another zero could have counted. Its energy hasn't been tested against measurement."], "values": {"unscreened_plasma_energy_of_free_electrons_eV": 1.79, "least_unscreened_plasma_energy_over_polarisations_eV": 1.41, "polarisation_of_plasmon_and_onset": "along c", "lowest_plasmon_eV": 12.93, "interband_onset_eV": null, "reflectance_percent": {"450 nm": 45, "550 nm": 44, "633 nm": 40, "650 nm": 39}, "permittivity_at_633_nm": {"ε1": 11, "ε2": 16}, "interband_ε2": {"0.5 eV": 17, "0.75 eV": 31, "1 eV": 18, "1.25 eV": 14, "1.5 eV": 11, "2 eV": 16, "3 eV": 12, "5 eV": 7.2}, "colour_CIELAB": {"L*": 72, "a*": -3, "b*": -2, "C*": 3}, "sunlight_absorbed_by_an_opaque_piece_percent": 57, "daylight_through_a_10_nm_film_percent": 25, "width_of_hyperbolic_range_eV": 0.0, "absorption_of_a_small_sphere_in_water_um2_per_um3": {"400 to 700 nm": 11, "700 to 1350 nm": 7.0}, "mean_interband_ε2_from_800_to_2500_nm": 19}, "structure": {"cell": {"a": 8.534, "b": 9.311, "c": 14.8}, "sites": [["Sr", "8f", 0.25, 0.25, 0.25], ["Sr", "8h", 0, 0.2501, 0], ["Au", "8i", 0, 0, 0.328], ["Ge", "16n", 0.2454, 0, 0.0835], ["Si", "8i", 0, 0, 0.1646]], "relaxed_in": "r²SCAN", "starting_structure": "a calculated one from the Open Quantum Materials Database"}, "ground_state": {"method": "r²SCAN", "program": "dft", "energy_above_hull_meV_per_atom": 2, "magnetic_order": "none"}, "notes_on_the_results": {"notes": ["The free electrons' plasma energy is 1.79 eV (1.9 along a, 1.4 along b and 2.0 along c). The plasmon is given for light polarised along c, where the crystal conducts best. That polarisation's ε₁ first rises through zero at 0.29 eV, but with an ε₂ of 39 that is too damped to count as a plasmon. The lowest zero that is sharp, or has little loss, is the plasmon at 12.93 eV.", "Up to 8 eV, the mean ε₂ of the transitions between bands has local peaks of 32 at 0.7 eV and 18 at 2.2 eV. For light polarised along c, the ε₂ of the transitions between bands is already over 1 at 0.3 eV, the lowest energy that is looked at, so no onset is given. A clear window, in which it stays under 1 just above the plasmon, is looked for only where the plasmon lies under 5 eV.", "At 633 nm, by axis, ε is 14 + 22i along a, 4.7 + 3.3i along b and 16 + 22i along c. Depending on the polarisation, it reflects 50% along a, 19% along b and 50% along c, a contrast of 31 points.", "Between 0.5 and 5 eV, a small sphere of it in water absorbs with its most prominent peak at 1.44 eV, where its cross-section for each volume is 8.0 μm² per μm³ and ε is 2.3 + 5.4i for the polarisation that absorbs most. By 5 eV that cross-section has risen further, to 64. The sphere's plasmon needs ε₁ near −3.5 and a small ε₂.", "From 3.34 eV to 7.11 eV, ε₁ is negative for one polarisation and positive for another, and that is the widest of several such stretches. But to count as hyperbolic it has to be larger in size than ε₂ in both, and no such range is 0.05 eV wide. Within that stretch it comes nearest at 4.40 eV, where ε is −3.5 + 7.2i along a, 3.9 + 7.5i along b and −4.3 + 8.3i along c."]}, "run_times": {"this_property": ["r²SCAN single point with independent-particle optics (12 atoms, 200 k-points, 100-point k-mesh for the optics, 174 bands, k·p interpolation between the k-points): 2.2 min on 4 vCPUs (AMD EPYC)."]}}